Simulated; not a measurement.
{"formula": "AgPdIrF6", "space_group": "P4_2nm", "property": "relaxed structure and formation energy", "method": {"name": "r²SCAN", "program": "our DFT code", "known_error": "On oxides and halides in our tests, it missed measured formation enthalpies by 0.07 eV per atom and volumes by 1% on average. Its competing phases and elements may have used any of our builds. Put on one zero, their energies agreed within 0.13 meV per atom in nine of ten, but about one magnetic run in fifty ended in another state."}, "notes": ["A learned potential took the relaxation's first steps, and DFT finished it. No distortion of lower symmetry was looked for, except any that an order of spins or orbitals brings, so the crystal may be unstable against one.", "The values with spin–orbit coupling rest on a further run, with no atom moved and the spins started along c. All the others leave it out. In our tests on six compounds, our DFT code and VASP differed by 0.01 eV per atom on average in the coupling's effect on the formation energy.", "The hull is built from a list of measured and predicted phases of these elements, in the same method. Most of those were relaxed by a learned potential and then loosely by DFT, which in a few left the potential's cell as it was.", "In our tests the cohesive energies of 22 transition metals missed by 0.4 eV per atom on average, and a compound carries its elements' errors in proportion.", "A label such as F1 counts that element's sites, in the structure's order.", "The formation energy is relative to fcc Ag, fcc Pd (ferromagnetic in r²SCAN, unlike the real metal; the moments lower that metal by about 10 meV per Pd atom), fcc Ir and F₂ molecules.", "Our list of phases has no other structure of this formula, so none was compared.", "Its gap is called direct or indirect in the zone of the magnetic cell, which is twice as large as the crystal's primitive cell and folds its bands.", "Its band edges weren't searched for again with spin–orbit coupling, so its gap with that may be too wide. Its two gaps alone don't show whether spin–orbit coupling has inverted the bands.", "With spin–orbit coupling a gap in r²SCAN is usually too narrow, unless the bands are inverted, so it needn't be nearer the real one than the gap without.", "r²SCAN can choose the wrong magnetic order, or give one to a crystal that really has none."], "caution": "Some of these results are doubtful; see the notes after them.", "values": {"formation_energy_eV_per_atom": -1.39, "energy_above_hull_meV_per_atom": 58, "cohesive_energy_eV_per_atom": 3.54, "band_gap_eV": 0.43, "gap_is_direct": false, "least_direct_gap_eV": 0.48, "density_g_per_cm3": 6.65, "volume_Å3_per_atom": 14.43, "magnetic_order": "antiferromagnetic", "kind_of_order_is_decided_in_this_method": true, "net_moment_μB_per_formula_unit": 0.0, "formation_energy_with_spin_orbit_eV_per_atom": -1.404, "band_gap_with_spin_orbit_eV": 0.26, "dimensions_of_bonding": 3, "is_polar": true, "nearest_neighbours_Å": {"Ir–F": 2.0, "Pd–F": 2.22, "Ag–F": 2.31}, "neighbours": {"Ag": "6 F (2 at 2.31, 2 at 2.35 and 2 at 2.36 Å) [AgF₆ octahedron, angles 68 to 105°]", "Pd": "6 F (2 at 2.22, 2 at 2.25 and 2 at 2.28 Å) [PdF₆ octahedron, angles 66 to 104°]", "Ir": "6 F (2 at 2.00 and 4 at 2.01 Å) [IrF₆ octahedron, angles 76 to 101°]", "F1": "1 Ir at 2.01 Å, 1 Pd at 2.28 Å and 1 Ag at 2.31 Å", "F2": "1 Ir at 2.01 Å, 1 Pd at 2.22 Å and 1 Ag at 2.36 Å", "F3": "1 Ir at 2.00 Å, 1 Pd at 2.25 Å and 1 Ag at 2.35 Å"}, "shortest_distances_of_other_pairs_Å": {"Ag–Pd": 3.42, "Ag–Ir": 3.47, "Pd–Ir": 3.5}, "lowest_mixture_of_other_formulas": [{"formula": "AgIrF5", "space_group": "C2/c", "share_of_atoms": 0.389, "formation_energy_eV_per_atom": -1.556, "structure_is_by_analogy": true}, {"formula": "PdF2", "space_group": "Pa-3", "share_of_atoms": 0.333, "formation_energy_eV_per_atom": -1.412, "structure_is_from": "the Materials Project"}, {"formula": "Ag2IrF6", "space_group": "P4_2/mnm", "share_of_atoms": 0.25, "formation_energy_eV_per_atom": -1.488, "structure_is_from": "OQMD"}, {"formula": "Ir", "share_of_atoms": 0.028}], "energy_above_that_mixture_meV_per_atom": 58}, "structure": {"cell": {"a": 5.001, "c": 10.388}, "sites": [["Ag", "2a", 0, 0, 0], ["Pd", "2a", 0, 0, 0.3293], ["Ir", "2a", 0, 0, 0.6661], ["F", "4c", 0.1745, 0.1745, 0.5137], ["F", "4c", 0.1878, 0.1878, 0.8119], ["F", "4c", 0.2166, 0.2166, 0.171]], "relaxed_in": "r²SCAN", "before_relaxation": {"source": "a calculated one from the Alexandria database", "space_group": "P4_2nm", "cell": {"a": 5.107, "c": 10.655}, "sites": [["Ag", "2a", 0, 0, 0], ["Pd", "2a", 0, 0, 0.3262], ["Ir", "2a", 0, 0, 0.667], ["F", "4c", 0.175, 0.175, 0.521], ["F", "4c", 0.1854, 0.1854, 0.8098], ["F", "4c", 0.2239, 0.2239, 0.1678]]}}, "notes_on_the_results": {"notes": ["Through its 6 F, Ag shares edges with 1 Pd and 1 Ir, and corners with 4 Pd and 4 Ir. Through its 6 F, Pd shares edges with 1 Ag and 1 Ir, and corners with 4 Ag and 4 Ir. Through its 6 F, Ir shares edges with 1 Ag and 1 Pd, and corners with 4 Ag and 4 Pd.", "The PdF₂ in the mixture lies 2 meV per atom below its usual form, which is in space group P4_2/mnm (COD 2310524).", "Without a U, the gap in r²SCAN of a compound with moments on an open d shell can be several times too narrow."]}, "run_times": {"relaxation_and_ground_state": ["The learned potential PET-MAD, first guess at the structure, which DFT may not use (18 atoms): 13 s on 4 vCPUs (AMD EPYC).", "Our DFT code, r²SCAN single point, 5 runs (18 atoms): from 16 s (64 k-points, light settings) to 41 s (144 k-points, spin-polarised) on 4 vCPUs (AMD EPYC), summing to 2.3 min.", "Our DFT code, r²SCAN single point, 7 runs (spin-polarised): from 15 s (36 atoms, 32 k-points, light settings) to 37 s (36 atoms, 72 k-points) on 16 vCPUs (AMD EPYC), summing to 2.7 min.", "Our DFT code, r²SCAN relaxation (18 atoms, 144 k-points, spin-polarised, 7 steps): 27 s on 16 vCPUs (AMD EPYC).", "Our DFT code, r²SCAN single point with band energies, 3 runs (36 atoms, spin-polarised): from 37 s (24 k-points, bands at 15 k-points) to 2.6 min (72 k-points, bands at 95 k-points) on 16 vCPUs (AMD EPYC), summing to 4.7 min.", "Our DFT code, r²SCAN+SOC single point with band energies (36 atoms, 24 k-points, bands at 15 k-points): 1.8 min on 16 vCPUs (AMD EPYC).", "Together these used 2.7 vCPU-hours."]}}